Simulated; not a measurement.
{"formula": "LaIr2GeSi", "space_group": "I4mm", "property": "relaxed structure and formation energy", "method": {"name": "r²SCAN", "program": "our DFT code", "known_error": "On alloys and other crystals with few anions or none in our tests, it missed measured formation enthalpies by 0.05 eV per atom and volumes by 1.5% on average. Its competing phases and elements may have used any of our builds. Put on one zero, their energies agreed within 0.13 meV per atom in nine of ten, but about one magnetic run in fifty ended in another state."}, "notes": ["A learned potential took the relaxation's first steps, and DFT finished it. No distortion of lower symmetry was looked for, except any that an order of spins or orbitals brings, so the crystal may be unstable against one.", "The values with spin–orbit coupling rest on a further run, with no atom moved. All the others leave it out. In our tests on six compounds, our DFT code and VASP differed by 0.01 eV per atom on average in the coupling's effect on the formation energy.", "The hull is built from a list of measured and predicted phases of these elements, in the same method. Most of those were relaxed by a learned potential and then loosely by DFT, which in a few left the potential's cell as it was.", "In our tests the cohesive energies of 22 transition metals missed by 0.4 eV per atom on average, and a compound carries its elements' errors in proportion.", "The states at the Fermi level are averaged over about 0.1 eV.", "The formation energy is relative to double hcp La, fcc Ir, diamond Ge and diamond Si.", "Our list of phases has no other structure of this formula, so none was compared."], "structure": {"cell": {"a": 4.159, "c": 10.507}, "sites": [["La", "2a", 0, 0, 0], ["Ir", "4b", 0, 0.5, 0.2443], ["Ge", "2a", 0, 0, 0.3763], ["Si", "2a", 0, 0, 0.6329]], "relaxed_in": "r²SCAN", "before_relaxation": {"source": "a guess, made by putting other elements into another crystal's structure, and relaxing or resizing it with learned potentials", "space_group": "I4mm", "cell": {"a": 4.152, "c": 10.588}, "sites": [["La", "2a", 0, 0, 0], ["Ir", "4b", 0, 0.5, 0.2416], ["Ge", "2a", 0, 0, 0.372], ["Si", "2a", 0, 0, 0.6323]]}}, "values": {"formation_energy_eV_per_atom": -1.0, "energy_above_hull_meV_per_atom": 0, "cohesive_energy_eV_per_atom": 6.35, "band_gap_eV": 0.0, "states_at_fermi_level_per_eV_per_atom": 0.31, "unenhanced_sommerfeld_coefficient_mJ_per_K2_per_mol_of_atoms": 0.73, "density_g_per_cm3": 11.4, "volume_Å3_per_atom": 18.17, "magnetic_order": "none", "formation_energy_with_spin_orbit_eV_per_atom": -0.984, "band_gap_with_spin_orbit_eV": 0.0, "states_at_fermi_level_with_spin_orbit_per_eV_per_atom": 0.31, "dimensions_of_bonding": 3, "is_polar": true, "nearest_neighbours_Å": {"Ir–Si": 2.39, "Ir–Ge": 2.5, "La–Ge": 3.22}, "neighbours": {"La": "4 Ge at 3.22 Å, 4 Si at 3.26 Å and 8 Ir (4 at 3.30 and 4 at 3.40 Å) [1 more Si at 3.86 Å]", "Ir": "2 Si at 2.39 Å, 2 Ge at 2.50 Å, 4 Ir at 2.94 Å and 4 La (2 at 3.30 and 2 at 3.40 Å)", "Ge": "4 Ir at 2.50 Å, 1 Si at 2.70 Å and 4 La at 3.22 Å", "Si": "4 Ir at 2.39 Å, 1 Ge at 2.70 Å and 4 La at 3.26 Å [1 more La at 3.86 Å]"}, "lowest_mixture_of_other_formulas": [{"formula": "LaIr2Ge2", "space_group": "P4/nmm", "share_of_atoms": 0.5, "formation_energy_eV_per_atom": -0.869, "structure_is_from": "the Materials Project"}, {"formula": "LaIr2Si2", "space_group": "I4/mmm", "share_of_atoms": 0.5, "formation_energy_eV_per_atom": -1.125, "structure_is_from": "the Materials Project"}], "energy_above_that_mixture_meV_per_atom": -3}, "notes_on_the_results": {"notes": ["The relaxed crystal is itself among the listed phases, one built by analogy with a form of CePd₂GeSi.", "No lower state came from starting with parallel or opposed spins."]}, "run_times": {"relaxation_and_ground_state": ["The learned potential PET-MAD, first guess at the structure, which DFT may not use (5 atoms): 13 s on 4 vCPUs (AMD EPYC).", "Our DFT code, r²SCAN single point, 10 runs: from 6 s (5 atoms, 392 k-points, light settings) to 29 s (10 atoms, 200 k-points, spin-polarised, light settings) on 4 vCPUs (AMD EPYC), summing to 2.0 min.", "Our DFT code, r²SCAN single point (10 atoms, 288 k-points, spin-polarised, light settings): 17 s on 16 vCPUs (AMD EPYC).", "Our DFT code, r²SCAN relaxation (5 atoms, 400 k-points, 6 steps): 14 s on 4 vCPUs (AMD EPYC).", "Our DFT code, r²SCAN single point with band energies (5 atoms, 512 k-points, bands at 210 k-points): 16 s on 4 vCPUs (AMD EPYC).", "Our DFT code, r²SCAN single point with density of states (5 atoms, 243 k-points, 1,944-point k-mesh for the density of states): 14 s on 4 vCPUs (AMD EPYC).", "Our DFT code, r²SCAN+SOC single point with density of states (5 atoms, 243 k-points, 1,944-point k-mesh for the density of states): 16 s on 16 vCPUs (Intel Xeon).", "Together these used 21 vCPU-minutes."]}}